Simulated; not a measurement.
{"formula": "La5Mn2B6", "space_group": "R-3m", "property": "magnetic moments under pressure", "method": {"name": "r²SCAN, from cells of slightly less and more volume with the shape and atoms relaxed, at 0 K", "program": "dft", "known_error": "In our tests of r²SCAN on three strongly magnetic metals, the net moment's fall with pressure was within 12% of the measured one in two of them, but three times too small in YFe₂, and in 29 crystals whose d ln m/d ln V was 1 or more, another meta-GGA found no magnetic order in half, and typically differed by a factor of two in the rest."}, "notes": ["The remaining notes are on the crystal's structure and ground state.", "r²SCAN can give a metal moments that are too large, or that the real one lacks, and can choose the wrong order."], "structure": {"cell": {"a": 5.499, "c": 26.571}, "sites": [["La", "3a", 0, 0, 0], ["La", "6c", 0, 0, 0.2483], ["La", "6c", 0, 0, 0.4199], ["Mn", "6c", 0, 0, 0.1201], ["B", "18g", 0.3329, 0, 0.5]], "relaxed_in": "r²SCAN", "starting_structure": "a guess, made by putting other elements into a structure that a learned potential had relaxed, and scaling its cell"}, "values": {"log_moment_slope_with_log_volume": 1.49, "hydrostatic_bulk_modulus_GPa": 51.1}, "ground_state": {"method": "r²SCAN", "program": "dft", "energy_above_hull_meV_per_atom": 16, "magnetic_order": "antiferromagnetic"}, "notes_on_the_results": {"notes": ["With 2% less and more volume (steps of 0.02 in ln V), and the shape and atoms relaxed, in the same magnetic order, the pressure changes by +1.09 and −0.96 GPa, which is a bulk modulus of 51.1 GPa. Each 1% of volume changes a by 0.16% and c by 0.67%.", "The integral of the spin density's size, which is 0.69 μB per atom, changes by −3.02% when squeezed and by +2.96% when stretched, so d ln m/d ln V is 1.49."]}, "run_times": {"this_property": ["r²SCAN relaxation in a fixed cell, 5 runs (26 atoms, 256 k-points, spin-polarised): from 57 s (1 step) to 2.2 min (4 steps) on 16 vCPUs (Intel Xeon), summing to 8.7 min."]}}